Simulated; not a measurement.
{"formula": "K2CdTl3", "space_group": "Cm", "property": "Bader charges", "method": {"name": "r²SCAN, with Bader's analysis of the density", "program": "our DFT code", "known_error": "In our tests on over 100 crystals, our DFT code's and VASP's mean charges of an element differed by 0.01 e in the median, and by about 0.3 e at most, in perchlorates, where our DFT code's match a calculation with all the electrons."}, "notes": ["Sites are numbered by element in the order of the structure's list, and are given only where an element's atoms differ by 0.05 e or more.", "A Bader charge is not an oxidation state: in a salt it's usually smaller, and in an alloy it also counts how the atoms share the space.", "Our own script averages the atoms' charges, and gives any maximum of the density on a bond between two like atoms of a non-metal or metalloid to those atoms.", "Electrons between the atoms, as in an electride, count as an atom's unless the density has a maximum there.", "The values leave out spin–orbit coupling."], "structure": {"cell": {"a": 12.237, "b": 5.226, "c": 8.591, "beta": 132.86}, "sites": [["K", "2a", 0, 0, 0], ["K", "2a", 0.125, 0, 0.6216], ["Cd", "2a", 0.403, 0, 0.5835], ["Tl", "2a", 0.3987, 0, 0.2142], ["Tl", "2a", 0.715, 0, 0.0277], ["Tl", "2a", 0.732, 0, 0.4084]], "relaxed_in": "r²SCAN", "starting_structure": "a calculated one from the Alexandria database"}, "values": {"mean_charges_e": {"K": 0.74, "Cd": -0.23, "Tl": -0.42}, "charges_of_unlike_sites_e": {"Tl1": -0.37, "Tl2": -0.44, "Tl3": -0.43}, "mean_basin_volumes_Å3": {"K": 23.4, "Cd": 34.8, "Tl": 39.9}}, "ground_state": {"method": "r²SCAN", "program": "our DFT code", "energy_above_hull_meV_per_atom": 7, "magnetic_order": "none"}, "run_times": {"this_property": ["Our DFT code, r²SCAN single point with Bader charges (6 atoms, 480 k-points): 63 s on 4 vCPUs (Intel Xeon)."]}}